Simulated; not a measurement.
{"formula": "Nb2TeS3", "space_group": "Pm", "property": "relaxed structure and formation energy", "method": {"name": "r²SCAN+rVV10", "program": "dft", "known_error": "On layered crystals in our tests, it missed measured formation enthalpies by 0.08 eV per atom and volumes by 1.9% on average. Its competing phases and elements may have used any of our builds. Put on one zero, their energies agreed within 0.13 meV per atom in nine of ten, but about one magnetic run in fifty ended in another state."}, "notes": ["A learned potential took the relaxation's first steps, and DFT finished it. No distortion of lower symmetry was looked for, except any that an order of spins or orbitals brings, so the crystal may be unstable against one.", "The values with spin–orbit coupling rest on a further run, with no atom moved and the spins started along c. All the others leave it out.", "The hull is built from a list of measured and predicted phases of these elements, in the same method. Most of those were relaxed by a learned potential and then loosely by DFT, which in a few left the potential's cell as it was.", "In our tests the cohesive energies of 22 transition metals missed by 0.4 eV per atom on average, and a compound carries its elements' errors in proportion.", "A label such as Nb1 counts that element's sites, in the structure's order.", "The formation energy is relative to bcc Nb, trigonal Te and orthorhombic S₈.", "Our list of phases has no other structure of this formula, so none was compared.", "Its gap is called direct or indirect in the zone of the magnetic cell, which is 4 times as large as the crystal's primitive cell and folds its bands.", "r²SCAN+rVV10 can choose the wrong magnetic order, or give one to a crystal that really has none."], "caution": "Some of these results are doubtful; see the notes after them.", "values": {"formation_energy_eV_per_atom": -1.044, "energy_above_hull_meV_per_atom": 90, "cohesive_energy_eV_per_atom": 5.26, "band_gap_eV": 0.2, "gap_is_direct": false, "least_direct_gap_eV": 0.25, "density_g_per_cm3": 5.19, "volume_Å3_per_atom": 21.86, "magnetic_order": "antiferromagnetic", "kind_of_order_is_decided_in_this_method": true, "net_moment_μB_per_formula_unit": 0.0, "formation_energy_with_spin_orbit_eV_per_atom": -1.043, "band_gap_with_spin_orbit_eV": 0.15, "dimensions_of_bonding": 2, "is_polar": true, "nearest_neighbours_Å": {"Nb–S": 2.46, "Nb–Te": 2.8}, "neighbours": {"Nb1": "5 S (1 at 2.48 and 4 at 2.49 Å), 1 Te at 2.80 Å and 6 Nb (2 at 3.34, 2 at 3.42 and 2 at 3.49 Å) [NbS₅Te trigonal prism]", "Nb2": "4 S (2 at 2.46, 1 at 2.48 and 1 at 2.49 Å), 2 Te at 2.81 Å and 6 Nb (2 at 3.34, 2 at 3.42 and 2 at 3.49 Å) [NbS₄Te₂ trigonal prism]", "Te": "3 Nb (1 at 2.80 and 2 at 2.81 Å)", "S1": "3 Nb (2 at 2.46 and 1 at 2.48 Å)", "S2": "3 Nb (1 at 2.48 and 2 at 2.49 Å)", "S3": "3 Nb at 2.49 Å"}, "lowest_mixture_of_other_formulas": [{"formula": "Nb2S3", "space_group": "P6_322", "share_of_atoms": 0.833, "formation_energy_eV_per_atom": -1.361, "structure_is_from": "our own calculations"}, {"formula": "Te", "share_of_atoms": 0.167}], "energy_above_that_mixture_meV_per_atom": 90}, "structure": {"cell": {"a": 5.907, "b": 3.423, "c": 7.627, "beta": 121.75}, "sites": [["Nb", "1a", 0, 0, 0], ["Nb", "1b", 0.4835, 0.5, 0.9963], ["Te", "1a", 0.8639, 0, 0.3011], ["S", "1a", 0.5072, 0, 0.7743], ["S", "1b", -0.0066, 0.5, 0.7609], ["S", "1b", 0.3212, 0.5, 0.2385]], "relaxed_in": "r²SCAN+rVV10", "before_relaxation": {"source": "a calculated one from the Open Quantum Materials Database", "space_group": "Pm", "cell": {"a": 5.975, "b": 3.363, "c": 9.406, "beta": 108.2}, "sites": [["Nb", "1a", 0, 0, 0], ["Nb", "1b", 0.4669, 0.5, 0.9951], ["Te", "1a", 0.7678, 0, 0.2241], ["S", "1a", 0.5752, 0, 0.8373], ["S", "1b", 0.0624, 0.5, 0.8203], ["S", "1b", 0.2392, 0.5, 0.1746]]}}, "notes_on_the_results": {"notes": ["The crystal's relaxation moved far from the starting structure.", "Through its 1 Te and 5 S, Nb1 shares edges with 6 Nb. Through its 2 Te and 4 S, Nb2 shares edges with 6 Nb.", "The strongest bonds, judged by their lengths, form layers, and the shortest contact between those is Te–S at 3.60 Å.", "In its magnetic order, a distortion shifts atoms by up to 0.01 Å, which is averaged out in the structure that is given.", "Spin–orbit coupling changes the gap by at most a third, and on average narrows the direct gaps by under a third of the least one, so the bands are taken not to be inverted by it.", "Calculated moments can open a gap as narrow as this crystal's in one that is really a metal, as r²SCAN's do in TaSe₂, though a real gap may also be wider."]}, "run_times": {"relaxation_and_ground_state": ["The learned potential PET-MAD, first guess at the structure, which DFT may not use (6 atoms): 13 s on 4 vCPUs (AMD EPYC).", "r²SCAN+rVV10 single point, 2 runs (6 atoms): 12 s (320 k-points, light settings) and 13 s (48 k-points, spin-polarised) on 4 vCPUs (AMD EPYC).", "r²SCAN+rVV10 single point, 23 runs (spin-polarised, light settings): from 9 s (6 atoms, 320 k-points) to 34 s (24 atoms, 90 k-points) on 16 vCPUs (AMD EPYC), summing to 5.5 min.", "r²SCAN+rVV10 relaxation, 8 runs (spin-polarised): from 19 s (6 atoms, 280 k-points, 5 steps) to 92 s (24 atoms, 192 k-points, 2 steps) on 16 vCPUs (AMD EPYC), summing to 6.6 min.", "r²SCAN+rVV10 single point (6 atoms, 320 k-points, spin-polarised, light settings): 33 s on 16 vCPUs (AMD EPYC).", "r²SCAN+rVV10 single point with band energies, 4 runs (24 atoms, spin-polarised): from 26 s (30 k-points, bands at 16 k-points) to 2.9 min (192 k-points, bands at 156 k-points) on 16 vCPUs (AMD EPYC), summing to 7.4 min.", "r²SCAN+rVV10+SOC single point with band energies, 2 runs (24 atoms, 30 k-points): 57 s (bands at 16 k-points) and 92 s (with a search for the band edges over many further k-points) on 16 vCPUs (AMD EPYC).", "Together these used 6.1 vCPU-hours."]}}